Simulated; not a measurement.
{"formula": "Lu8CoIn3", "space_group": "P6_3mc", "property": "relaxed structure and formation energy", "method": {"name": "r²SCAN", "program": "dft", "known_error": "On magnetic metals in our tests, it missed measured formation enthalpies by 0.08 eV per atom and volumes by 2% on average. Its competing phases and elements may have used any of our builds. Put on one zero, their energies agreed within 0.13 meV per atom in nine of ten, but about one magnetic run in fifty ended in another state."}, "notes": ["A learned potential took the relaxation's first steps, and DFT finished it. No distortion of lower symmetry was looked for, except any that an order of spins or orbitals brings, so the crystal may be unstable against one.", "The hull is built from a list of measured and predicted phases of these elements, in the same method. Most of those were relaxed by a learned potential and then loosely by DFT, which in a few left the potential's cell as it was.", "In our tests the cohesive energies of 22 transition metals missed by 0.4 eV per atom on average, and a compound carries its elements' errors in proportion.", "The states at the Fermi level are averaged over about 0.1 eV.", "A label such as Lu1 counts that element's sites, in the structure's order.", "The formation energy is relative to hcp Lu (ferromagnetic in r²SCAN, unlike the real metal; the moments lower that metal by about 25 meV per Lu atom), ferromagnetic fcc Co (lower in r²SCAN than its usual form) and tetragonal In.", "Our list of phases has no other structure of this formula, so none was compared.", "r²SCAN puts the magnetic metals Cr, Fe and Co too low in energy beside many of their compounds, so one that has been made can seem unstable, most of all where that element is among its competing phases. In our tests, the formation energies of CoSb, Co₂P, Zr₂Co, HfCo₂, FeGe, FeSi and Cr₃Si lay about 0.1 to 0.2 eV per atom above measured ones, but those of Pt's alloys with Cr or Fe (CrPt₃, FePt, FePt₃ and Fe₃Pt) lay about as far below."], "caution": "Some of these results are doubtful; see the notes after them.", "structure": {"cell": {"a": 10.062, "c": 6.828}, "sites": [["Lu", "2a", 0, 0, 0], ["Lu", "2b", "1/3", "2/3", 0.0982], ["Lu", "6c", 0.179, 0.821, 0.7793], ["Lu", "6c", 0.4657, 0.5343, 0.4874], ["Co", "2b", "1/3", "2/3", 0.712], ["In", "6c", 0.1628, 0.8372, 0.2403]], "relaxed_in": "r²SCAN", "before_relaxation": {"source": "a calculated one from the Materials Project", "space_group": "P6_3mc", "cell": {"a": 10.15, "c": 6.85}, "sites": [["Lu", "2a", 0, 0, 0], ["Lu", "2b", "1/3", "2/3", 0.0958], ["Lu", "6c", 0.1789, 0.8211, 0.7739], ["Lu", "6c", 0.4666, 0.5334, 0.4819], ["Co", "2b", "1/3", "2/3", 0.7104], ["In", "6c", 0.1635, 0.8365, 0.2358]]}}, "values": {"formation_energy_eV_per_atom": -0.395, "energy_above_hull_meV_per_atom": 0, "cohesive_energy_eV_per_atom": 4.28, "band_gap_eV": 0.0, "states_at_fermi_level_per_eV_per_atom": 0.14, "unenhanced_sommerfeld_coefficient_mJ_per_K2_per_mol_of_atoms": 0.34, "density_g_per_cm3": 10.0, "volume_Å3_per_atom": 24.95, "magnetic_order": "antiferromagnetic", "kind_of_order_is_decided_in_this_method": false, "net_moment_μB_per_formula_unit": 0.0, "dimensions_of_bonding": 3, "is_polar": true, "nearest_neighbours_Å": {"Lu–Co": 2.64, "Lu–In": 3.0}, "neighbours": {"Lu1": "6 In (3 at 3.28 and 3 at 3.35 Å) and 8 Lu (2 at 3.41, 3 at 3.46 and 3 at 3.66 Å)", "Lu2": "1 Co at 2.64 Å, 3 In at 3.13 Å and 9 Lu (3 at 3.46, 3 at 3.52 and 3 at 3.58 Å)", "Lu3": "1 Co at 2.73 Å, 4 In (2 at 3.00, 1 at 3.16 and 1 at 3.69 Å) and 7 Lu at 3.21 to 3.66 Å [distorted anticuboctahedron]", "Lu4": "1 Co at 2.77 Å, 4 In (2 at 3.18 and 2 at 3.70 Å) and 8 Lu at 3.21 to 3.62 Å", "Co": "7 Lu (1 at 2.64, 3 at 2.73 and 3 at 2.77 Å)", "In": "11 Lu at 3.00 to 3.70 Å"}, "lowest_mixture_of_other_formulas": [{"formula": "Lu2In", "space_group": "P6_3/mmc", "share_of_atoms": 0.625, "formation_energy_eV_per_atom": -0.412, "structure_is_from": "the Materials Project"}, {"formula": "Lu6Co2In", "space_group": "Immm", "share_of_atoms": 0.375, "formation_energy_eV_per_atom": -0.258, "structure_is_from": "the Materials Project"}], "energy_above_that_mixture_meV_per_atom": -41}, "notes_on_the_results": {"notes": ["The relaxed crystal is itself among the listed phases, one from the Materials Project, and the Materials Project or the COD lists a sample in its space group.", "The magnetic order is undecided, since the lowest states are too close to rank with confidence. DFT often gives a metal weak moments that the real one lacks, so this one's may not be real."]}, "run_times": {"relaxation_and_ground_state": ["r²SCAN single point, 2 runs (24 atoms): 44 s (80 k-points, light settings) and 7.7 min (36 k-points, spin-polarised) on 4 vCPUs (Intel Xeon).", "r²SCAN single point, 11 runs: from 38 s (24 atoms, 200 k-points) to 7.2 min (24 atoms, 200 k-points, spin-polarised) on 16 vCPUs, summing to 29 min.", "r²SCAN relaxation (24 atoms, 96 k-points, 4 steps): 37 s on 16 vCPUs (AMD EPYC).", "r²SCAN single point with band energies (48 atoms, 100 k-points, bands at 63 k-points, spin-polarised): 13 min on 16 vCPUs (AMD EPYC).", "Together these used 12 vCPU-hours."]}}